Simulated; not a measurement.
{"formula": "(NH4)2Zn2P6O18·8H2O", "space_group": "P-1", "property": "Bader charges", "method": {"name": "r²SCAN+rVV10, with Bader's analysis of the density", "program": "our DFT code", "known_error": "In our tests on over 100 crystals, our DFT code's and VASP's mean charges of an element differed by 0.01 e in the median, and by about 0.3 e at most, in perchlorates, where our DFT code's match a calculation with all the electrons."}, "notes": ["Sites are numbered by element in the order of the structure's list, and are given only where an element's atoms differ by 0.05 e or more.", "A Bader charge is not an oxidation state: in a salt it's usually smaller, and in an alloy it also counts how the atoms share the space.", "Our own script averages the atoms' charges, and gives any maximum of the density on a bond between two like atoms of a non-metal or metalloid to those atoms.", "The remaining notes are on the crystal's structure and ground state.", "The gap in r²SCAN+rVV10 is typically 20 to 30% too narrow, by our tests."], "values": {"mean_charges_e": {"N": -1.18, "H": 0.6, "Zn": 1.47, "P": 3.87, "O": -1.47}, "charges_of_unlike_sites_e": {"H1": 0.5, "H2": 0.51, "H3": 0.5, "H4": 0.63, "H5": 0.52, "H6": 0.65, "H7": 0.64, "H8": 0.65, "H9": 0.64, "H10": 0.65, "H11": 0.65, "H12": 0.62, "O1": -1.52, "O2": -1.61, "O3": -1.54, "O4": -1.6, "O5": -1.53, "O6": -1.54, "O7": -1.54, "O8": -1.25, "O9": -1.61, "O10": -1.28, "O11": -1.24, "O12": -1.27, "O13": -1.53}, "mean_basin_volumes_Å3": {"N": 15.9, "H": 2.0, "Zn": 8.7, "P": 2.9, "O": 16.5}}, "structure": {"cell": {"a": 7.231, "b": 8.606, "c": 10.27, "alpha": 71.25, "beta": 75.68, "gamma": 68.48}, "sites": [["N", "2i", 0.126, 0.2104, 0.5803], ["H", "2i", 0.0276, 0.7478, 0.3937], ["H", "2i", 0.1843, 0.3046, 0.5767], ["H", "2i", 0.1651, 0.1763, 0.4874], ["H", "2i", 0.1966, 0.6597, 0.0602], ["H", "2i", 0.1857, 0.1019, 0.6558], ["H", "2i", 0.2664, 0.5434, 0.3061], ["H", "2i", 0.3394, 0.8207, 0.8087], ["H", "2i", 0.3346, 0.771, 0.0427], ["H", "2i", 0.3785, 0.8436, 0.4375], ["H", "2i", 0.3817, 0.6809, 0.2619], ["H", "2i", 0.4291, 0.78, 0.5898], ["H", "2i", 0.4874, 0.1076, 0.2847], ["Zn", "1a", 0, 0, 0], ["Zn", "1h", 0.5, 0.5, 0.5], ["P", "2i", 0.0732, 0.5284, 0.7581], ["P", "2i", 0.137, 0.1137, 0.2245], ["P", "2i", 0.3031, 0.223, 0.9321], ["O", "2i", 0.0611, -0.0045, 0.1898], ["O", "2i", 0.0535, 0.7186, 0.7613], ["O", "2i", 0.1286, 0.4921, 0.2214], ["O", "2i", 0.1758, 0.4247, 0.8967], ["O", "2i", 0.2017, 0.1251, 0.8934], ["O", "2i", 0.2408, 0.0535, 0.349], ["O", "2i", 0.2202, 0.4852, 0.6343], ["O", "2i", 0.2342, 0.76, -0.0017], ["O", "2i", 0.287, 0.1871, 0.0963], ["O", "2i", 0.3209, 0.6069, 0.3435], ["O", "2i", 0.3898, 0.8718, 0.7133], ["O", "2i", 0.4623, 0.7464, 0.5005], ["O", "2i", 0.4815, 0.7993, 0.1256]], "relaxed_in": "r²SCAN+rVV10", "starting_structure": "a measured one from the Crystallography Open Database"}, "ground_state": {"method": "r²SCAN+rVV10", "program": "our DFT code", "energy_above_hull_meV_per_atom": 23, "magnetic_order": "none"}, "notes_on_the_results": {"notes": ["The basins leave out 3% of the cell, where the density is under 0.001 electrons per bohr³."]}, "run_times": {"this_property": ["Our DFT code, r²SCAN+rVV10 single point with Bader charges (60 atoms, 75 k-points): 70 s on 16 vCPUs (Intel Xeon)."]}}